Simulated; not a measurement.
{"formula": "Zr3O3N2", "space_group": "Cmc2_1", "property": "phonon spectrum", "method": {"name": "harmonic phonons by finite displacements in r²SCAN", "program": "The DFT code for the forces and phonopy 4.13 for the interpolation, with our own scripts for the force constants and sums", "known_error": "In our tests of r²SCAN on insulators without moments, the highest optical frequency at Γ, without any longitudinal shift, was typically 1.3% from the measured one (91 crystals) and the entropy at 298 K 1.2% (62), with nine in ten within about 6 and 4%, but one soft polar mode was 30% too low."}, "notes": ["The force constants are from frozen waves at 6 distinct wavevectors, on a superlattice that is at least 7 Å across.", "The LO–TO splitting is from Born charges and ε∞ found by perturbation theory with r²SCAN.", "The optical frequencies at Γ are without the shift of the longitudinal modes.", "The sums over the modes are given whether or not the crystal survives to each temperature, and leave out anharmonicity and thermal expansion.", "An instability between the calculated wavevectors could be missed, as could a weak one to a uniform strain.", "The Debye temperature is that of a Debye spectrum with the same mean frequency, and can lie far from the usual one, which rests on the sound waves.", "The dispersion's lines are in the reciprocal axes of the conventional cell, and run from Γ up to the wave that doubles the primitive cell. A point with * is interpolated, which is least sure for the lowest branches, and can make a real mode imaginary. At ζ = 0 the longitudinal modes have their shift for that direction. On a superlattice under 10 Å across, a low mode with * can be off by half or more, as one was in our test of HfVGe. Here the interpolation may well make the lowest modes too soft.", "Wavevectors q are in the reciprocal axes of the conventional cell. After ≡ comes the shortest equivalent one.", "The remaining notes are on the crystal's structure and ground state.", "The gap in r²SCAN is typically 20 to 30% too narrow, by our tests."], "caution": "Some of these results are doubtful; see the notes after them.", "structure": {"cell": {"a": 3.966, "b": 10.741, "c": 10.794}, "sites": [["Zr", "4a", 0, 0.1352, 0], ["Zr", "4a", 0, 0.1372, 0.3839], ["Zr", "4a", 0, 0.1841, 0.69], ["O", "4a", 0, 0.0433, 0.822], ["O", "4a", 0, 0.245, 0.1793], ["O", "4a", 0, 0.308, 0.5203], ["N", "4a", 0, 0.048, 0.5524], ["N", "4a", 0, 0.2924, 0.8636]], "relaxed_in": "r²SCAN", "starting_structure": "a calculated one from the Materials Project"}, "values": {"has_imaginary_modes": false, "highest_frequency_cm-1": 863, "optical_frequencies_at_gamma_cm-1": [106, 111, 115, 122, 133, 154, 163, 166, 178, 183, 188, 201, 218, 226, 249, 263, 266, 279, 289, 292, 304, 336, 363, 363, 392, 401, 419, 443, 451, 453, 472, 497, 510, 516, 518, 522, 554, 569, 601, 623, 674, 688, 731, 782, 797], "highest_longitudinal_frequency_at_gamma_cm-1": 863, "frequencies_at_zone_boundary_cm-1": {"q = (1, 0, 0) ≡ (0, 1, 0)": [55, 100, 114, 123, 123, 126, 130, 130, 134, 157, 160, 164, 190, 190, 191, 213, 239, 251, 263, 263, 279, 280, 302, 309, 312, 361, 394, 414, 423, 431, 437, 442, 455, 472, 492, 510, 516, 547, 552, 569, 600, 622, 632, 638, 713, 724, 812, 848], "q = (0, 0, 1/2)": [62, 62, 63, 63, 112, 112, 135, 135, 155, 155, 166, 166, 188, 188, 192, 192, 259, 259, 260, 260, 293, 293, 304, 304, 360, 360, 395, 395, 434, 434, 451, 451, 454, 454, 515, 515, 523, 523, 543, 543, 615, 615, 672, 672, 729, 729, 799, 799], "q = (1, 0, 1/2) ≡ (0, 1, 1/2)": [83, 83, 102, 102, 121, 121, 142, 142, 156, 156, 171, 171, 172, 172, 202, 202, 244, 244, 273, 273, 283, 283, 295, 295, 336, 336, 406, 406, 426, 426, 452, 452, 453, 453, 498, 498, 543, 543, 552, 552, 614, 614, 632, 632, 720, 720, 829, 829], "q = (1/2, 1/2, 0)": [106, 109, 138, 144, 147, 150, 158, 160, 173, 177, 189, 215, 241, 246, 255, 263, 281, 292, 294, 310, 310, 324, 330, 338, 341, 346, 354, 359, 372, 387, 388, 401, 427, 437, 476, 476, 541, 546, 574, 588, 601, 636, 710, 721, 748, 761, 794, 798], "q = (1/2, 1/2, 1/2)": [120, 120, 124, 124, 151, 151, 166, 166, 172, 172, 208, 208, 233, 233, 256, 256, 287, 287, 298, 298, 323, 323, 338, 338, 345, 345, 358, 358, 374, 374, 396, 396, 433, 433, 478, 478, 544, 544, 577, 577, 621, 621, 716, 716, 755, 755, 797, 797]}, "dispersion_cm-1": {"(ζ, 0, 0)": {"ζ = 0": [0, 0, 0, 106, 111, 115, 124, 133, 154, 163, 167, 178, 183, 188, 201, 218, 226, 249, 263, 270, 279, 289, 292, 304, 336, 363, 363, 392, 401, 419, 451, 453, 472, 497, 510, 517, 518, 522, 554, 556, 600, 623, 674, 688, 731, 755, 782, 797], "ζ = 1/2*": [111, 126, 131, 144, 145, 153, 156, 162, 163, 176, 185, 217, 223, 243, 269, 270, 282, 295, 301, 305, 318, 324, 326, 331, 337, 352, 354, 357, 371, 384, 397, 402, 425, 433, 477, 478, 541, 545, 574, 590, 600, 636, 707, 716, 750, 761, 797, 799], "ζ = 1": [55, 100, 114, 123, 123, 126, 130, 130, 134, 157, 160, 164, 190, 190, 191, 213, 239, 251, 263, 263, 279, 280, 302, 309, 312, 361, 394, 414, 423, 431, 437, 442, 455, 472, 492, 510, 516, 547, 552, 569, 600, 622, 632, 638, 713, 724, 812, 848]}, "(0, ζ, 0)": {"ζ = 0": [0, 0, 0, 106, 111, 115, 122, 133, 154, 163, 166, 178, 183, 188, 201, 218, 227, 249, 263, 266, 279, 289, 292, 310, 336, 363, 385, 401, 410, 439, 443, 453, 472, 477, 497, 517, 518, 522, 554, 569, 601, 619, 623, 688, 691, 760, 782, 863], "ζ = 1/2*": [35, 60, 106, 112, 118, 127, 127, 134, 146, 151, 163, 165, 175, 191, 193, 218, 237, 247, 256, 274, 274, 287, 299, 307, 341, 349, 387, 404, 417, 433, 441, 458, 471, 472, 482, 505, 516, 541, 554, 569, 601, 623, 624, 659, 701, 744, 804, 855], "ζ = 1": [55, 100, 114, 123, 123, 126, 130, 130, 134, 157, 160, 164, 190, 190, 191, 213, 239, 251, 263, 263, 279, 280, 302, 309, 312, 361, 394, 414, 423, 431, 437, 442, 455, 472, 492, 510, 516, 547, 552, 569, 600, 622, 632, 638, 713, 724, 812, 848]}, "(0, 0, ζ)": {"ζ = 0": [0, 0, 0, 106, 112, 115, 122, 133, 154, 163, 166, 178, 183, 189, 201, 218, 226, 249, 266, 276, 289, 291, 304, 305, 363, 363, 392, 397, 419, 442, 443, 451, 453, 472, 510, 517, 518, 522, 528, 569, 601, 623, 669, 674, 727, 731, 797, 801], "ζ = 1/4*": [32, 32, 58, 88, 93, 127, 128, 150, 151, 159, 162, 167, 186, 187, 198, 204, 243, 252, 264, 272, 291, 292, 304, 304, 361, 362, 393, 396, 424, 440, 445, 451, 452, 465, 512, 517, 522, 526, 526, 561, 606, 621, 670, 674, 728, 731, 798, 800], "ζ = 1/2": [62, 62, 63, 63, 112, 112, 135, 135, 155, 155, 166, 166, 188, 188, 192, 192, 259, 259, 260, 260, 293, 293, 304, 304, 360, 360, 395, 395, 434, 434, 451, 451, 454, 454, 515, 515, 523, 523, 543, 543, 615, 615, 672, 672, 729, 729, 799, 799]}}, "density_of_states": {"bin_width_cm-1": 50, "percent_of_modes": [0, 3, 11, 12, 7, 11, 10, 8, 7, 6, 5, 5, 4, 2, 5, 3, 3, 0]}, "mean_frequency_cm-1": 370, "mean_frequency_by_element_cm-1": {"Zr": 224, "O": 422, "N": 512}, "debye_temperature_of_the_mean_frequency_K": 711, "widest_gap_cm-1": 21, "branch_groups": [{"branches": 46, "range_cm-1": [0, 761], "kinetic_energy_percent": {"Zr": 39, "O": 38, "N": 23}}, {"branches": 2, "range_cm-1": [782, 863], "kinetic_energy_percent": {"N": 70, "O": 26}}], "zero_point_energy_meV_per_atom": 68.9, "vibrational_free_energy_meV_per_atom": {"50 K": 69, "100 K": 68, "200 K": 60, "298 K": 44, "600 K": -38, "1000 K": -202}, "vibrational_entropy_J_per_K_mol_atoms": {"50 K": 0.8, "100 K": 3.9, "200 K": 11.5, "298 K": 18.2, "600 K": 33.1, "1000 K": 45.2}, "isochoric_heat_capacity_J_per_K_mol_atoms": {"50 K": 2.2, "100 K": 7.2, "200 K": 14.8, "298 K": 18.8, "600 K": 23.0, "1000 K": 24.2}, "isochoric_specific_heat_at_298_K_J_per_g_K": 0.43, "mean_on_site_force_constant_N_per_m": {"Zr": 340, "O": 198, "N": 249}, "rms_displacement_along_one_axis_at_298_K_Å": null, "rms_displacement_along_one_axis_at_0_K_Å": null, "rms_displacement_by_axis_at_298_K_Å": null}, "ground_state": {"method": "r²SCAN", "program": "dft", "energy_above_hull_meV_per_atom": 67, "magnetic_order": "none"}, "notes_on_the_results": {"notes": ["No mode is imaginary at the wavevectors that were calculated. Between them the interpolation dips to 6i cm⁻¹ in a few modes, which is probably its own error.", "The zone's boundary is listed only where a wave doubles the cell. The softest mode there has 83% of its kinetic energy on Zr and 11% on O, and moves the atoms mostly along a.", "The displacements are unsettled and may be far off, and the sums at 50 to 200 K are less sure than the rest, since they rest on the longest waves, which the interpolation makes too soft.", "The remaining notes are on the crystal's structure and ground state.", "Another structure of this formula, one from the Materials Project in space group Cm, lies 64 meV per atom below the crystal."]}, "run_times": {"this_property": ["r²SCAN single point, 33 runs (16 atoms, 64 k-points): 17 to 26 s each on 4 vCPUs (AMD EPYC), summing to 12 min.", "r²SCAN single point, 97 runs (32 atoms, 32 k-points): 9 to 23 s each on 16 vCPUs, summing to 24 min.", "r²SCAN DFPT permittivity and Born charges with their ground state (16 atoms, 48 k-points, further k-points of its own for the field's response): 16 s on 16 vCPUs (AMD EPYC).", "phonopy, phonon spectrum and thermal properties from given force constants (16 atoms): 6 s on 4 vCPUs (AMD EPYC).", "phonopy, phonon density of states from given force constants (16 atoms): 4 s on 4 vCPUs (AMD EPYC).", "phonopy, phonon dispersion from given force constants (16 atoms): 2 s on 4 vCPUs (AMD EPYC).", "Together these used 7.3 vCPU-hours."]}}